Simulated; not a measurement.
{"formula": "(NH4)2CrF5·6H2O", "space_group": "P-3c1", "property": "relaxed structure and formation energy", "method": {"name": "r²SCAN+U+rVV10 (U = 1 eV on Cr)", "program": "dft", "known_error": "On molecular and organic crystals with hydrogen in our tests, none with a Hubbard U, it put 14 formation energies 0.1 eV per atom below their measured enthalpies, and made volumes 5% too small, on average. Its competing phases and elements may have used any of our builds. Put on one zero, their energies agreed within 0.13 meV per atom in nine of ten, but about one magnetic run in fifty ended in another state."}, "notes": ["A learned potential took the relaxation's first steps, and DFT finished it. No distortion of lower symmetry was looked for, except any that an order of spins or orbitals brings, so the crystal may be unstable against one.", "The hull is built from a list of measured and predicted phases of these elements, in the same method. Most of those were relaxed by a learned potential and then loosely by DFT, which in a few left the potential's cell as it was.", "The energies of the metals with a U, and of O₂, F₂ and Cl₂, each have a shift that is fitted to measured formation enthalpies.", "In our tests on fluorides of Cr and Co, the method favoured the metal's higher valence by about 0.2 eV per metal atom, which bears on the energy above the hull.", "The formation energy leaves out zero-point energy, which matters with so much hydrogen, and in our tests those of compounds rich in N–H bonds lay 0.06 to 0.19 eV per atom below their measured enthalpies.", "A label such as H1 counts that element's sites, in the structure's order.", "In our tests on oxides, the gap in r²SCAN with a U missed measured ones by 0.5 eV on average, and was about as often too wide as too narrow.", "r²SCAN+U+rVV10 can choose the wrong magnetic order, or give one to a crystal that really has none."], "caution": "Some of these results are doubtful; see the notes after them.", "values": {"formation_energy_eV_per_atom": -1.284, "energy_above_hull_meV_per_atom": 4, "band_gap_eV": 4.29, "gap_is_direct": true, "least_direct_gap_eV": 4.29, "density_g_per_cm3": 1.81, "volume_Å3_per_atom": 7.86, "magnetic_order": "ferromagnetic", "kind_of_order_is_decided_in_this_method": false, "net_moment_μB_per_formula_unit": 3.0, "dimensions_of_bonding": 0, "is_polar": false, "nearest_neighbours_Å": {"H–O": 1.0, "N–H": 1.03, "H–F": 1.51, "Cr–O": 1.99}, "neighbours": {"N": "4 H (1 at 1.03 and 3 at 1.04 Å)", "H1 and H4": "1 N at 1.03 to 1.04 Å, facing 1 F at 1.68 to 1.69 Å (N–H···F 176 to 180°)", "H2 and H3": "1 O at 1.00 to 1.01 Å, facing 1 F at 1.51 to 1.53 Å (O–H···F 173 to 174°)", "Cr": "6 O at 1.99 Å [CrO₆ octahedron]", "O": "2 H at 1.00 and 1.01 Å (106° apart) and 1 Cr at 1.99 Å", "F1": "3 H at 1.53 Å", "F2": "2 H at 1.51 Å (144° apart)"}, "lowest_mixture_of_other_formulas": [{"formula": "H2O", "space_group": "R-3", "share_of_atoms": 0.529, "formation_energy_eV_per_atom": -1.085, "structure_is_from": "the Materials Project"}, {"formula": "(NH4)2CrF5", "space_group": "P2_1/c", "share_of_atoms": 0.471, "formation_energy_eV_per_atom": -1.518, "structure_is_by_analogy": true}], "energy_above_that_mixture_meV_per_atom": 4}, "measured": ["Measured on (NH4)2CrF5(H2O)6 (C2/c): density 1.7 g/cm³ (single crystal)."], "structure": {"cell": {"a": 6.799, "c": 13.342}, "sites": [["N", "4d", "1/3", "2/3", 0.1744], ["H", "4d", "1/3", "2/3", 0.097], ["H", "12g", 0.115, 0.2564, 0.3452], ["H", "12g", 0.176, 0.4189, 0.9389], ["H", "12g", 0.2059, 0.5109, 0.2002], ["Cr", "2b", 0, 0, 0], ["O", "12g", 0.0743, 0.263, 0.9116], ["F", "4d", "1/3", "2/3", 0.47], ["F", "6f", 0.2684, 0, 0.25]], "relaxed_in": "r²SCAN+U+rVV10 (U = 1 eV on Cr)", "before_relaxation": {"source": "a calculated one from the Materials Project", "space_group": "P-3c1", "cell": {"a": 7.026, "c": 13.498}, "sites": [["N", "4d", "1/3", "2/3", 0.1744], ["H", "4d", "1/3", "2/3", 0.0969], ["H", "12g", 0.0997, 0.2612, 0.3458], ["H", "12g", 0.1861, 0.4179, 0.94], ["H", "12g", 0.2053, 0.5182, 0.2017], ["Cr", "2b", 0, 0, 0], ["O", "12g", 0.0937, 0.2654, 0.9123], ["F", "4d", "1/3", "2/3", 0.4726], ["F", "6f", 0.2791, 0, 0.25]]}}, "notes_on_the_results": {"notes": ["The lowest orders that were compared lie within 1 meV per magnetic atom of each other, so in this method the crystal would order only below about 10 K, if at all, unless other pairs of spins couple more strongly.", "The strongest bonds, judged by their lengths, form separate CrO₆H₁₂ and NH₄ groups and single F atoms, and the shortest contact between those is H–F at 1.51 Å. Between atoms other than H it is O–F at 2.52 Å.", "The formation energy is relative to N₂ molecules, H₂ molecules, Cr's fitted energy, O₂'s fitted energy and F₂'s fitted energy.", "No other structure of this formula was found to lie lower.", "The relaxed crystal is itself among the listed phases, one from the Materials Project, and the Materials Project or the COD lists a sample in its space group.", "The magnetic order is undecided, since the lowest states are too close to rank with confidence.", "The gap depends on the order: in r²SCAN+U+rVV10 and on the same k-points, another state, with opposed spins and no net moment, has a gap that is 0.07 eV wider.", "Occupations of the d shells' natural orbitals, out of 1 for each spin, with U = 1 eV on Cr: Cr, majority 0.98 × 3, 0.29 × 2 and minority 0.23 × 2, 0.07 × 2, 0.04.", "The band gap is direct, at M. Both edges of the gap belong to the majority spin. The valence bands are as high at Γ, to within 0.01 eV."]}, "run_times": {"relaxation_and_ground_state": ["The learned potential PET-OMat, first guess at the structure, which DFT may not use (68 atoms): 19 s on 4 vCPUs (AMD EPYC).", "r²SCAN+U+rVV10 single point, 8 runs (spin-polarised): from 10 s (68 atoms, 36 k-points, light settings) to 36 s (136 atoms, 18 k-points, light settings) on 16 vCPUs (Intel Xeon), summing to 2.9 min.", "r²SCAN+U+rVV10 relaxation, 3 runs (68 atoms, spin-polarised): from 33 s to 63 s (both of those: 108 k-points, 2 steps) on 16 vCPUs (Intel Xeon), summing to 2.4 min.", "r²SCAN+U+rVV10 single point (68 atoms, 36 k-points, light settings): 24 s on 16 vCPUs (Intel Xeon).", "r²SCAN+U+rVV10 single point with band energies, 2 runs (68 atoms, 108 k-points, spin-polarised): 41 s (bands at 11 k-points) and 78 s (bands at 33 k-points) on 16 vCPUs (Intel Xeon).", "Together these used 2.1 vCPU-hours."]}}